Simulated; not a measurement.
{"formula": "C28H30N4O4", "space_group": "P-1", "property": "refractive index and optical absorption", "method": {"name": "r²SCAN+rVV10 by independent particles, moved to HSE06's gap, without excitons, local fields, phonons or spin–orbit coupling", "program": "dft", "known_error": "In our tests on three crystals of molecules or rare-gas atoms the refractive index was 6 to 9% too high, partly because their relaxed cells are denser than the measured ones."}, "notes": ["Local fields, which are strong in a molecule or a molecular ion, would lower the index most along its bonds, and can halve the birefringence, though they hardly changed a carbonate's.", "The onsets rest on HSE06's gap, which is too narrow in such crystals, and leave out excitons, which lower a real edge and so take back much of that error, or reverse it. In our two tests, that gap lay 0.3 and 0.4 eV above the measured edge of absorption.", "The remaining notes are on the crystal's structure and ground state.", "In a crystal of molecules, the gap in r²SCAN+rVV10 was typically 35 to 45% narrower than by G₀W₀ in our tests."], "values": {"refractive_index_at_long_wavelengths": 1.8, "electronic_permittivity": 3.25, "refractive_index_at_589_nm": 1.87, "refractive_index_at_589_nm_by_polarisation": {"at 42° from c": 1.59, "at 4° from b": 1.92, "at 31° from a": 2.07}, "birefringence_at_long_wavelengths": 0.402, "birefringence_at_589_nm": 0.484, "abbe_number": 15, "onset_of_direct_absorption_at_1_per_μm_eV": 3.54, "onset_above_band_gap_eV": 0.0, "onset_of_direct_absorption_at_10_per_μm_eV": 3.61, "direct_absorption_at_589_nm_per_μm": 0, "efficiency_of_an_ideal_solar_cell_0.5_μm_thick_by_direct_absorption_percent": 1.1}, "structure": {"cell": {"a": 6.881, "b": 9.062, "c": 9.724, "alpha": 80.67, "beta": 78.1, "gamma": 81.09}, "sites": [["C", "2i", -0.0067, 0.0365, 0.2396], ["C", "2i", 0.0448, 0.8777, 0.2509], ["C", "2i", 0.0982, 0.1174, 0.3072], ["C", "2i", 0.1579, 0.8964, 0.839], ["C", "2i", 0.1941, 0.1487, 0.8747], ["C", "2i", 0.2132, 0.7297, 0.8619], ["C", "2i", 0.2511, 0.9917, 0.8934], ["C", "2i", 0.24, 0.0416, 0.382], ["C", "2i", 0.2767, 0.8831, 0.3861], ["C", "2i", 0.301, 0.2515, 0.9299], ["C", "2i", 0.3109, 0.4608, 0.1992], ["C", "2i", 0.3016, 0.5651, 0.5358], ["C", "2i", 0.3495, 0.4096, 0.5569], ["C", "2i", 0.4533, 0.654, 0.4785], ["H", "2i", 0.0516, 0.5886, 0.2139], ["H", "2i", 0.0659, 0.2393, 0.2988], ["H", "2i", 0.0816, 0.6703, 0.8988], ["H", "2i", 0.1473, 0.6134, 0.5634], ["H", "2i", 0.3122, 0.699, 0.939], ["H", "2i", 0.2258, 0.3667, 0.9186], ["H", "2i", 0.2329, 0.3385, 0.6015], ["H", "2i", 0.3087, 0.2145, 0.0415], ["H", "2i", 0.3235, 0.0977, 0.4366], ["H", "2i", 0.3683, 0.9457, 0.9536], ["H", "2i", 0.2896, 0.6879, 0.7628], ["H", "2i", 0.375, 0.4808, 0.0856], ["H", "2i", 0.3688, 0.5351, 0.2548], ["H", "2i", 0.3619, 0.3443, 0.2383], ["H", "2i", 0.4549, 0.2513, 0.8708], ["O", "2i", 0.0994, 0.4796, 0.2241], ["O", "2i", 0.4175, 0.8113, 0.462], ["N", "2i", 0.047, 0.2117, 0.8073], ["N", "2i", 0.1884, 0.8043, 0.3221]], "relaxed_in": "r²SCAN+rVV10", "starting_structure": "a measured one from the Crystallography Open Database"}, "ground_state": {"method": "r²SCAN+rVV10", "program": "dft", "energy_above_hull_meV_per_atom": 179, "magnetic_order": "none"}, "notes_on_the_results": {"notes": ["Every transition is moved up by 0.74 eV, which makes the least direct gap 3.54 eV, as in HSE06. That is also its band gap.", "The transition across r²SCAN+rVV10's least direct gap, at Γ, is weak: its Kane energy 2|p|²/m is 0.84 eV, as a mean over polarisations. The first transition at that point whose mean Kane energy is 1 eV or more lies 0.69 eV higher. But absorption is strong just above that gap, so the transition across the least direct gap doesn't describe the edge.", "Some polarisation reaches 1 per μm at 3.54 eV, and at 4.12 eV all of them do, a spread of 0.58 eV. The first polarisation lies at 31° from c and the last at 54° from c, 81° apart.", "Up to 11 eV, the mean ε₂, smoothed by 0.1 eV, has peaks of 1.0 at 3.7 eV, 3.3 at 4.7 eV, 3.8 at 5.9 eV and 1.4 at 7.9 eV.", "The remaining notes are on the crystal's structure and ground state.", "Its volume ends 9% smaller than in the measured structure from which it began. The calculation leaves out thermal and zero-point expansion."]}, "run_times": {"this_property": ["HSE06 single point with band energies (66 atoms, 18 k-points, bands at 6 k-points): 52 s on 32 vCPUs (Intel Xeon).", "r²SCAN+rVV10 single point with independent-particle optics (66 atoms, 36 k-points, 242 bands, k·p interpolation between the k-points): 77 s on 16 vCPUs (Intel Xeon).", "r²SCAN+rVV10 single point with independent-particle optics (66 atoms, 36 k-points, 1 k-point for the optics, 90 empty bands): 40 s on 16 vCPUs (Intel Xeon).", "Together these used 59 vCPU-minutes."]}}